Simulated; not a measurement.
{"formula": "PdTi6S12", "space_group": "C2/m", "property": "electric field gradients and quadrupole couplings", "method": {"name": "r²SCAN", "program": "dft", "known_error": "In our tests on 74 crystals, 83 quadrupole couplings of various elements lay typically 10% from the measured ones, and within 25% four times in five, though small ones can be far off."}, "notes": ["The gradients are for atoms at rest. Vzz is the tensor's principal value of largest size. A coupling is the size of eQVzz/h, for the isotope's tabulated quadrupole moment Q (Stone, IAEA, INDC(NDS)-0833, 2021). A site's number counts its element's sites in the structure's order."], "caution": "Some of these results are doubtful; see the notes after them.", "structure": {"cell": {"a": 13.148, "b": 10.256, "c": 5.943, "beta": 116.14}, "sites": [["Pd", "2a", 0, 0, 0], ["Ti", "4i", 0.258, 0, 0.2578], ["Ti", "8j", 0.2495, 0.1661, 0.7467], ["S", "4i", 0.1309, 0, 0.4665], ["S", "4i", 0.3703, 0, 0.0315], ["S", "8j", 0.1291, 0.3324, 0.4643], ["S", "8j", 0.1317, 0.167, 0.9666]], "relaxed_in": "r²SCAN", "starting_structure": "a guess, made by putting other elements into another crystal's structure, and relaxing or resizing it with learned potentials"}, "values": {"sites": {"Pd": {"Vzz_1e21_V_per_m2": null}, "Ti1": {"Vzz_1e21_V_per_m2": -1.61, "asymmetry": 0.01, "Vzz_axis": "at 55° to its shortest bond (to S)", "isotope": "49Ti", "quadrupole_coupling_size_MHz": 9.64, "highest_NQR_line_MHz": 2.07}, "Ti2": {"Vzz_1e21_V_per_m2": -1.4, "asymmetry": 0.03, "Vzz_axis": "at 55° to its shortest bond (to S)", "isotope": "49Ti", "quadrupole_coupling_size_MHz": 8.36, "highest_NQR_line_MHz": 1.79}, "S1": {"Vzz_1e21_V_per_m2": 4.56, "asymmetry": 0.04, "isotope": "33S", "quadrupole_coupling_size_MHz": 7.64, "highest_NQR_line_MHz": 3.82}, "S2": {"Vzz_1e21_V_per_m2": -1.36, "asymmetry": 0.3, "isotope": "33S", "quadrupole_coupling_size_MHz": 2.27, "highest_NQR_line_MHz": 1.15}, "S3": {"Vzz_1e21_V_per_m2": -1.22, "asymmetry": 0.51, "isotope": "33S", "quadrupole_coupling_size_MHz": 2.04, "highest_NQR_line_MHz": 1.07}, "S4": {"Vzz_1e21_V_per_m2": 5.25, "asymmetry": 0.02, "isotope": "33S", "quadrupole_coupling_size_MHz": 8.81, "highest_NQR_line_MHz": 4.41}}}, "ground_state": {"method": "r²SCAN", "program": "dft", "energy_above_hull_meV_per_atom": 2, "magnetic_order": "none"}, "notes_on_the_results": {"notes": ["In 10²¹ V/m², Vzz comes out as −1.78 (asymmetry 0.86) at Pd. That isn't given as a value, since it's what is left of large parts that cancel, on which our codes have disagreed.", "At S1, S2, S3 and S4, a coarser mesh of k-points may change the gradient by up to a quarter, or by 0.04 × 10²¹ V/m² where it is small.", "Where the asymmetry is near 1, Vzz's sign and axis say little."]}, "run_times": {"this_property": ["r²SCAN single point with electric field gradients, 2 runs (19 atoms): 16 s (288 k-points) and 39 s (540 k-points) on 16 vCPUs (AMD EPYC)."]}}